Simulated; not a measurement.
{"title": "AlCH₃(g) → AlCH₃*, on H-covered InN(0001)", "sort": "adsorption of a growth species", "process": "epitaxy on InN from the vapour, or its doping, pretreatment or contamination", "equation": "AlCH₃(g) → AlCH₃*", "surface": "H-covered InN(0001): the face that ends in In. Three top atoms in four bear H. In the equation, * marks a group on the surface.", "molecules": ["monomethylaluminium"], "series": [{"series": "adsorption of a growth species, as the crystal changes (reaction: AlCH₃(g) → AlCH₃*; face: (0001); cover: H; with one top atom in four uncovered)", "what_changes": "the crystal", "here": "InN"}, {"series": "adsorption of a growth species, as the reaction changes (crystal: InN; face: (0001); cover: H; with one top atom in four uncovered)", "what_changes": "the reaction", "here": "AlCH₃(g) → AlCH₃*"}, {"series": "adsorption of a growth species, as the face changes (reaction: AlCH₃(g) → AlCH₃*; crystal: InN; cover: H)", "what_changes": "the face", "here": "(0001), with one top atom in four uncovered"}], "method": {"slab": "The slab has 8 atomic layers, and was built at the bulk's r²SCAN+rVV10 lattice constants. Its lowest two layers are held, as is the underside's ending of H on three dangling bonds in four and BF₃ on the fourth. The top's reconstruction and cover were chosen, and weren't tested against others. For this record DFT relaxed all but the 45 held atoms of the slab's 126 (In₄₈B₃N₄₈H₁₈F₉), in a periodic cell of 12.25 by 12.25 Å at 120° (1.30 nm²) that is 30 Å high.", "dft": "Plane-wave PAW DFT in our DFT code, with a cutoff of 570 eV (around which the plane waves fade out), a 2×2 mesh of k-points shifted from Γ by 0.5 and 0.5 of a step, Gaussian smearing of 0.02 eV and a dipole correction. Each gas is one molecule in a box, at the same cutoff. Structures were converged on r²SCAN+rVV10's own forces, to 0.03 eV/Å unless a doubt says otherwise, by our optimiser, in which a learned potential only chooses the next point. Each energy is then a single point with a search for lower electronic states, magnetic ones included. The values in HSE06-D3(BJ), rev-vdW-DF2, RPBE and ωB97M-V are such single points on r²SCAN+rVV10's structures, and not those methods' own minima or saddles. RPBE has no dispersion term, so can put a state that dispersion binds, as it does a large adsorbed molecule, far too high.", "search": "Where a state's sites or forms were searched, that was done with the potential PET-MAD (PET-MAD-S 1.6, learned from r²SCAN without spin), with D3(BJ) added. DFT relaxed the lowest few, and its lowest is given, passing over any that were seen to have split or swapped atoms. A lower form may exist."}, "known_errors": ["This sort of step hasn't been checked against measurements. Where 17 of our saddles' energies from the gas were set against experiments, mostly for small molecules on silicon and metals, r²SCAN+rVV10 was off by 0.38 eV on average (70% of their mean size), and too low in 16. On the same structures the error was 0.30 eV (55%) in rev-vdW-DF2, 0.28 eV (51%) in RPBE.", "On our structures, mostly of non-metals, VASP's single points repeated 133 of r²SCAN+rVV10's barriers to 0.008 eV on average (1% of their mean size), and 159 reaction energies to 0.012 eV (1%). A finer k-mesh moved such values by under 0.01 eV on average (under 1%), and by 0.17 eV at most.", "Energies are electronic ones, extrapolated to no smearing, with no zero-point, thermal or entropy terms and no spin–orbit coupling. They hold for this slab and coverage, and the slab's size wasn't varied for this case."], "values": [{"quantity": "adsorption energy", "definition": "The energy with the molecule in the lowest place that was found, less that of the surface and the molecule apart, so it's negative where it binds. No path from the gas was calculated. Forms in which it takes a covering atom from the surface, which can lie lower, were passed over.", "eV": {"r²SCAN+rVV10": -3.19, "HSE06-D3(BJ)": -3.16, "rev-vdW-DF2": -2.77, "RPBE": -2.37}, "agreement": "The slab's 3 methods with dispersion agree on the sign, and span 0.42 eV, or 13% of r²SCAN+rVV10's value. RPBE, without dispersion, has the same sign as r²SCAN+rVV10."}], "states": {"about": "All of these are r²SCAN+rVV10's, unless a key names another method. An atom's number is its place in the cell, and a bonded neighbour is any atom within about 1.3 times the sum of the covalent radii, which at a saddle can be a mere contact. A slab's gap and edges are those of the whole thin slab at its k-points, surface states and underside included, so they aren't the material's own. Those points omit Γ, so they can overstate even the slab's gap, and serve only to compare states. Where a molecule has no bound empty level, its LUMO is a state of its box. The dipole is the whole cell's, and is positive where its positive end is on top.", "each": [{"state": "the surface", "formula": "In₄₈B₃N₄₈H₁₈F₉", "forms_relaxed_by_dft": 1, "gap_eV": {"r²SCAN+rVV10": 1.37, "HSE06-D3(BJ)": 1.99}, "band_edges_from_the_vacuum_eV": {"r²SCAN+rVV10": {"highest_filled": -6.63, "lowest_empty": -5.27}, "HSE06-D3(BJ)": {"highest_filled": -7.07, "lowest_empty": -5.08}}, "dipole_e_Å": 0.77}, {"state": "AlCH₃ in the gas", "formula": "AlCH₃", "bonded_neighbours_Å": {"Al1": "C2 1.98", "C2": "H4 1.10, H3 1.10, H5 1.10, Al1 1.98"}, "bader_charges_e": {"Al1": 0.81, "C2": -0.78}, "homo_lumo_gap_eV": {"r²SCAN+rVV10": 2.89, "HSE06-D3(BJ)": 3.46}}, {"state": "AlCH₃ on the surface", "formula": "AlIn₄₈B₃CH₂₁N₄₈F₉", "forms_relaxed_by_dft": 3, "bonded_neighbours_Å": {"Al127": "H125 1.77, H119 1.77, C128 1.95, In1 2.68", "C128": "H130 1.09, H129 1.09, H131 1.09, Al127 1.95"}, "bader_charges_e": {"Al127": 2.02, "C128": -0.75}, "gap_eV": {"r²SCAN+rVV10": 0.96, "HSE06-D3(BJ)": 1.41}, "band_edges_from_the_vacuum_eV": {"r²SCAN+rVV10": {"highest_filled": -5.84, "lowest_empty": -4.88}, "HSE06-D3(BJ)": {"highest_filled": -6.14, "lowest_empty": -4.73}}, "dipole_e_Å": 1.05, "positions_Å": "In1 4.09 0.01 17.45; H119 6.58 1.75 19.00; H125 4.35 3.04 19.00; Al127 4.93 1.46 19.55; C128 4.91 1.44 21.49; H129 5.34 0.50 21.86; H130 5.47 2.27 21.92; H131 3.88 1.50 21.86"}]}, "run_times": ["relaxations with the learned potential PET-MAD and D3(BJ) (131 atoms): 135 s on 8 vCPUs (AMD EPYC).", "r²SCAN+rVV10 relaxation in our DFT code, with the learned potential PET-MAD choosing the steps, 4 runs (126 to 131 atoms): 131 to 606 s each on 16 vCPUs (AMD EPYC, Intel Xeon, Intel Xeon 6975P-C).", "r²SCAN+rVV10 single point in our DFT code, with a search for lower electronic states, 4 runs (126 to 131 atoms): 477 to 624 s each on 16 vCPUs (AMD EPYC, AMD EPYC 9755, Intel Xeon 6975P-C).", "rev-vdW-DF2 single point in our DFT code, with a search for lower electronic states, 2 runs (126 to 131 atoms): 291 to 708 s each on 16 vCPUs (AMD EPYC, Intel Xeon).", "RPBE single point in our DFT code, with a search for lower electronic states, 2 runs (126 to 131 atoms): 279 to 507 s each on 16 vCPUs (Intel Xeon).", "HSE06-D3(BJ) single point in our DFT code, with a search for lower electronic states (126 atoms): 3,068 s on 16 vCPUs (Intel Xeon).", "a run of our DFT code that needed more memory (126 atoms): 2,193 s on 16 vCPUs (Intel Xeon).", "ωB97M-V single point in our DFT code, with a search for lower electronic states (126 atoms): 4,307 s on 32 vCPUs (AMD EPYC 9755).", "r²SCAN+rVV10 relaxation of a molecule in our DFT code, with the learned potential PET-MAD choosing the steps (5 atoms): 22 s on 8 vCPUs (AMD EPYC).", "r²SCAN+rVV10 single point of a molecule in our DFT code, with a search for lower electronic states (5 atoms): 33 s on 8 vCPUs (AMD EPYC).", "rev-vdW-DF2 single point of a molecule in our DFT code, with a search for lower electronic states (5 atoms): 14 s on 8 vCPUs (AMD EPYC).", "RPBE single point of a molecule in our DFT code, with a search for lower electronic states (5 atoms): 26 s on 8 vCPUs (Intel Xeon).", "HSE06-D3(BJ) single point of a molecule in our DFT code, with a search for lower electronic states (5 atoms): 14 s on 8 vCPUs (AMD EPYC).", "ωB97M-V single point of a molecule in our DFT code, with a search for lower electronic states (5 atoms): 36 s on 8 vCPUs (AMD EPYC).", "HSE06-D3(BJ) single point in our DFT code, with a search for lower electronic states (131 atoms): 33 s on one H100."]}